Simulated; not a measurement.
{"formula": "ScHfW4", "space_group": "F-43m", "property": "Bader charges", "method": {"name": "r²SCAN, with Bader's analysis of the density", "program": "our DFT code", "known_error": "In our tests on over 100 crystals, our DFT code's and VASP's mean charges of an element differed by 0.01 e in the median, and by about 0.3 e at most, in perchlorates, where our DFT code's match a calculation with all the electrons."}, "notes": ["A Bader charge is not an oxidation state: in a salt it's usually smaller, and in an alloy it also counts how the atoms share the space.", "Our own script averages the atoms' charges, and gives any maximum of the density on a bond between two like atoms of a non-metal or metalloid to those atoms.", "Electrons between the atoms, as in an electride, count as an atom's unless the density has a maximum there.", "The values leave out spin–orbit coupling."], "values": {"mean_charges_e": {"Sc": 1.58, "Hf": 1.46, "W": -0.76}, "mean_basin_volumes_Å3": {"Sc": 10.7, "Hf": 15.0, "W": 20.9}}, "structure": {"cell": {"a": 7.592}, "sites": [["Sc", "4a", 0, 0, 0], ["Hf", "4c", 0.25, 0.25, 0.25], ["W", "16e", 0.6252, 0.6252, 0.6252]], "relaxed_in": "r²SCAN", "starting_structure": "a calculated one from the Alexandria database"}, "ground_state": {"method": "r²SCAN", "program": "our DFT code", "energy_above_hull_meV_per_atom": 46, "magnetic_order": "none"}, "run_times": {"this_property": ["Our DFT code, r²SCAN single point with Bader charges (6 atoms, 9×9×9 k-mesh): 14 s on 4 vCPUs (AMD EPYC)."]}}